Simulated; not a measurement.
{"formula": "Ba6Sb3O", "space_group": "Cmc2_1", "property": "magnetic ground state among collinear orders", "method": {"name": "r²SCAN+rVV10", "program": "dft", "known_error": "On metals with no moment on V to Ni or in an f shell in our tests, it told rightly whether a magnet has a net moment or is an antiferromagnet in 4 of 7, gave moments to 7 of 18 that have no magnetic order, and made weak magnets' moments several times too large. Its competing phases and elements may have used any of our builds. Put on one zero, their energies agreed within 0.13 meV per atom in nine of ten, but about one magnetic run in fifty ended in another state."}, "notes": ["The moments are spins alone, and a site's is that within a sphere whose radius is about 0.4 of its atom's shortest bond.", "A label such as Ba4 counts that element's sites, in the structure's order.", "The values with spin–orbit coupling rest on a further run, with no atom moved and the spins started along c. All the others leave it out.", "The polarisation is averaged over about 0.1 eV.", "r²SCAN+rVV10 can give a metal moments that are too large, or that the real one lacks, and can choose the wrong order."], "caution": "Some of these results are doubtful; see the notes after them.", "values": {"magnetic_order": "ferromagnetic", "kind_of_order_is_decided_in_this_method": false, "net_moment_μB_per_formula_unit": 0.88, "magnetisation_T": 0.024, "site_moments_μB": {"Ba4": 0.05}, "spin_polarisation_at_fermi_level_percent": 64, "with_spin_orbit": {"net_spin_moment_μB_per_formula_unit": 0.92}, "without_it_on_the_same_k_points": {"net_spin_moment_μB_per_formula_unit": 0.93}, "list_of_orders": [{"order": "parallel spins", "energy_meV_per_magnetic_atom": 0}, {"order": "no moments", "energy_meV_per_magnetic_atom": 40}]}, "structure": {"cell": {"a": 13.337, "b": 16.524, "c": 7.938}, "sites": [["Ba", "4a", 0, 0.0457, 0], ["Ba", "4a", 0, 0.2121, 0.4451], ["Ba", "8b", 0.1464, 0.2573, 0.9882], ["Ba", "8b", 0.1529, 0.4841, 0.4431], ["Sb", "4a", 0, 0.3772, 0.7219], ["Sb", "8b", 0.1792, 0.1049, 0.6746], ["O", "4a", 0, 0.1843, 0.1249]], "relaxed_in": "r²SCAN+rVV10", "starting_structure": "a calculated one from the Alexandria database"}, "ground_state": {"method": "r²SCAN+rVV10", "program": "dft", "energy_above_hull_meV_per_atom": 118}, "notes_on_the_results": {"notes": ["By their coarse meshes of k-points, the list's energies can be several meV off.", "The magnetic order is undecided, since a rougher run with opposed spins, which are slight within the atomic spheres, ended near or below parallel spins and wasn't followed up. The values are for the lowest of the other states.", "No state is clearly lower than this one, of those found from seven collinear starts. The list's distances and energies, per magnetic atom, are from rougher runs with fewer k-points, on the structure relaxed from parallel spins. With the two compared states relaxed and with the full k-points, the best other state lies 38 meV per magnetic atom higher. Most of the moment lies outside the spheres of the atoms that count as magnetic, so these energies aren't couplings between those atoms' spins. One rougher run, whose opposed spins are slight within the atomic spheres, ended 0.5 meV per magnetic atom below parallel spins, and isn't counted among the other states. So parallel spins may lead by less or not at all. The atoms that count as magnetic here are 1/3 of the Ba.", "It isn't a half-metal: the minority spin has a gap of 1.13 eV, but the Fermi level lies 0.29 eV above it."]}}